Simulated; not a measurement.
{"formula": "KCrO2", "space_group": "P6_3/mmc", "property": "magnetic ground state among collinear orders", "method": {"name": "r²SCAN+U (U = 1 eV on Cr)", "program": "dft", "known_error": "On oxides and halides with a U in our tests, it told rightly whether a magnet has a net moment or is an antiferromagnet in 158 of 184, missed measured ordered moments by 0.3 μB on average, and gave an order to 10 of 11 that really have none. Its competing phases and elements may have used one too. Put on one zero, their energies agreed within 0.13 meV per atom in nine of ten, but about one magnetic run in fifty ended in another state."}, "notes": ["The moments are spins alone, and a site's is that within a sphere whose radius is about 0.4 of its atom's shortest bond.", "In our tests on oxides, the gap in r²SCAN with a U missed measured ones by 0.5 eV on average, and was about as often too wide as too narrow.", "The nearest spins form triangles, whose three spins can't all be opposed. So a non-collinear order, which this search leaves out, may be lower."], "caution": "Some of these results are doubtful; see the notes after them.", "values": {"magnetic_order": "antiferromagnetic", "kind_of_order_is_decided_in_this_method": true, "net_moment_μB_per_formula_unit": 0.0, "site_moments_μB": {"Cr": [2.47, -2.47]}, "list_of_orders": [{"order": "the ground state's order (spins opposed in 2/3 of the Cr–Cr pairs at 3.06 Å, 1/3 at 5.30 Å and all at 5.94 Å)", "energy_meV_per_magnetic_atom": -0.6}, {"order": "spins opposed in 2/3 of the Cr–Cr pairs at 3.06 Å, 1/3 at 5.30 Å and none at 5.94 Å", "energy_meV_per_magnetic_atom": -0.5}, {"order": "spins opposed in none of the Cr–Cr pairs at 3.06 Å, none at 5.30 Å and all at 5.94 Å", "energy_meV_per_magnetic_atom": -0.3}, {"order": "spins opposed in none of the Cr–Cr pairs at 3.06 Å, none at 5.30 Å and half at 5.94 Å", "energy_meV_per_magnetic_atom": -0.1}, {"order": "parallel spins", "energy_meV_per_magnetic_atom": 0}]}, "structure": {"cell": {"a": 3.048, "c": 11.91}, "sites": [["K", "2c", "1/3", "2/3", 0.25], ["Cr", "2a", 0, 0, 0], ["O", "4f", "1/3", "2/3", 0.5858]], "relaxed_in": "r²SCAN+U (U = 1 eV on Cr)", "starting_structure": "a calculated one from the Materials Project"}, "ground_state": {"method": "r²SCAN+U", "program": "dft", "energy_above_hull_meV_per_atom": 0}, "notes_on_the_results": {"notes": ["By their coarse meshes of k-points, the list's energies can be several meV off.", "The lowest calculated mixture of competing phases rests on the fitted energy of Cr, with which that metal's compounds are usually off by 0.1 eV for each of its atoms, and seldom by over 0.3. Alloys and other metal-rich compounds of Cr are left out in r²SCAN+U, and one of them might lower the mixture.", "Spins are opposed in 2/3 of the Cr–Cr pairs at 3.05 Å.", "This is the lowest state found from nine collinear starts. The list's distances and energies, per Cr, are from rougher runs with fewer k-points, on the structure relaxed from parallel spins. With the two compared states relaxed and with the full k-points, this state lies 3.1 meV per Cr below parallel spins. The list leaves out further states, from +1.1 up."]}}